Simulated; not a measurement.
{"formula": "Zn2GeF6", "space_group": "P-31m", "property": "phonon spectrum", "method": {"name": "harmonic phonons by finite displacements in r²SCAN", "program": "Our DFT code for the forces and phonopy 4.13 for the interpolation, with our own scripts for the force constants and sums", "known_error": "In our tests of r²SCAN, 11 of 136 crystals with a measured structure had an imaginary mode, and in 7 crystals whose lowest mode was at 20i to 73i cm⁻¹, VASP's lay within 9 cm⁻¹ of it."}, "notes": ["The force constants are from frozen waves at 8 distinct wavevectors, on a superlattice that is at least 14 Å across.", "The LO–TO splitting is from Born charges and ε∞ found by perturbation theory in our DFT code with r²SCAN.", "The optical frequencies at Γ are without the shift of the longitudinal modes.", "The zone's boundary is listed only where a wave doubles the cell.", "The dispersion's lines are in the reciprocal axes of the conventional cell, and run from Γ up to the wave that doubles the primitive cell. A point with * is interpolated, which is least sure for the lowest branches, and can make a real mode imaginary. At ζ = 0 the longitudinal modes have their shift for that direction.", "A negative frequency is an imaginary one.", "Wavevectors q are in the reciprocal axes of the conventional cell.", "The remaining notes are on the crystal's structure and ground state.", "The gap of a halide in r²SCAN is typically 25 to 35% too narrow, by our tests."], "caution": "Some of these results are doubtful; see the notes after them.", "structure": {"cell": {"a": 5.279, "c": 4.768}, "sites": [["Zn", "2c", "1/3", "2/3", 0], ["Ge", "1b", 0, 0, 0.5], ["F", "6k", 0.351, 0, 0.2282]], "relaxed_in": "r²SCAN", "starting_structure": "a calculated one from the Alexandria database"}, "values": {"has_imaginary_modes": true, "most_imaginary_frequency_cm-1": -115, "most_imaginary_at": "q = (1/3, 1/3, 1/3)", "highest_frequency_cm-1": 458, "optical_frequencies_at_gamma_cm-1": [-111, -111, 34, 93, 107, 144, 144, 175, 175, 191, 191, 224, 224, 227, 250, 250, 268, 319, 319, 334, 376, 376, 403, 443], "highest_longitudinal_frequency_at_gamma_cm-1": 458, "frequencies_at_zone_boundary_cm-1": {"L": [-111, -98, 52, 82, 84, 91, 107, 134, 135, 138, 143, 164, 187, 206, 225, 243, 253, 263, 284, 319, 321, 327, 341, 344, 405, 423, 429], "M": [-105, 33, 61, 90, 97, 99, 117, 147, 147, 153, 165, 175, 195, 207, 220, 236, 242, 251, 299, 302, 304, 329, 337, 345, 420, 437, 440], "A": [82, 82, 90, 90, 102, 107, 113, 113, 155, 174, 194, 194, 208, 208, 224, 233, 233, 253, 253, 326, 326, 328, 328, 341, 396, 431, 445]}, "dispersion_cm-1": {"(ζ, 0, 0)": {"ζ = 0": [-111, 0, 0, 0, 34, 93, 107, 120, 144, 144, 175, 185, 191, 224, 224, 227, 236, 250, 250, 268, 319, 334, 376, 376, 403, 443, 458], "ζ = 1/4*": [-93, -57, 40, 66, 92, 93, 108, 122, 147, 148, 163, 167, 187, 208, 218, 242, 250, 252, 272, 278, 312, 337, 361, 363, 411, 440, 448], "ζ = 1/2": [-105, 33, 61, 90, 97, 99, 117, 147, 147, 153, 165, 175, 195, 207, 220, 236, 242, 251, 299, 302, 304, 329, 337, 345, 420, 437, 440]}, "(ζ, ζ, 0)": {"ζ = 0": [-111, 0, 0, 0, 34, 93, 107, 120, 144, 144, 175, 185, 191, 224, 224, 227, 236, 250, 250, 268, 319, 334, 376, 376, 403, 443, 458], "ζ = 1/3*": [29, 73, 73, 82, 89, 89, 122, 134, 134, 183, 183, 186, 186, 206, 229, 231, 251, 256, 256, 286, 286, 327, 349, 349, 432, 432, 440], "ζ = 1/2": [-105, 33, 61, 90, 97, 99, 117, 147, 147, 153, 165, 175, 195, 207, 220, 236, 242, 251, 299, 302, 304, 329, 337, 345, 420, 437, 440]}, "(0, 0, ζ)": {"ζ = 0": [-111, -111, 0, 0, 0, 87, 93, 144, 144, 175, 175, 191, 191, 209, 224, 224, 227, 250, 250, 319, 319, 334, 376, 376, 403, 443, 445], "ζ = 1/4*": [28, 28, 64, 64, 69, 99, 122, 129, 129, 182, 182, 188, 188, 189, 228, 228, 232, 249, 249, 321, 321, 338, 357, 357, 400, 433, 447], "ζ = 1/2": [82, 82, 90, 90, 102, 107, 113, 113, 155, 174, 194, 194, 208, 208, 224, 233, 233, 253, 253, 326, 326, 328, 328, 341, 396, 431, 445]}}, "density_of_states": {"bin_width_cm-1": 25, "percent_of_modes": [0, 2, 5, 9, 7, 6, 8, 6, 6, 9, 6, 4, 5, 8, 3, 0, 4, 6, 0], "percent_imaginary": 5.0}, "mean_frequency_cm-1": null, "zero_point_energy_meV_per_atom": null, "vibrational_entropy_J_per_K_mol_atoms": null, "isochoric_heat_capacity_J_per_K_mol_atoms": null}, "ground_state": {"method": "r²SCAN", "program": "our DFT code", "energy_above_hull_meV_per_atom": 108, "magnetic_order": "none"}, "notes_on_the_results": {"notes": ["There are imaginary modes at 6 of the 8 wavevectors that were calculated. The lowest calculated mode is 115i cm⁻¹ at q = (1/3, 1/3, 1/3). It has 79% of its kinetic energy on F and 20% on Ge. F moves furthest. So the crystal would distort at 0 K, unless zero-point motion prevents it. Heat can make such a structure stable, which harmonic phonons can't show.", "The sums over the modes don't count as values, since they need every mode to be real. With every imaginary mode, which is 5.0% of all, taken as a real one of the same size, the sums over the zone give a mean frequency of 217 cm⁻¹, a zero-point energy of 40.4 meV per atom, and at 298 K an entropy of 29.6 and a heat capacity of 22.3 J/(K·mol of atoms). The lowest gap in the spectrum runs from 376 to 396 cm⁻¹."]}, "run_times": {"this_property": ["Our DFT code, r²SCAN single point, 29 runs: from 5 s (9 atoms, 96 k-points) to 18 s (18 atoms, 48 k-points) on 4 vCPUs (AMD EPYC), summing to 6.7 min.", "Our DFT code, r²SCAN single point, 25 runs: from 8 s (27 atoms, 32 k-points) to 22 s (54 atoms, 16 k-points) on 16 vCPUs (AMD EPYC), summing to 6.4 min.", "Our DFT code, r²SCAN DFPT permittivity and Born charges with their ground state (9 atoms, 96 k-points, further k-points of its own for the field's response): 14 s on 4 vCPUs (AMD EPYC).", "phonopy, phonon spectrum and thermal properties from given force constants (9 atoms): 3 s on 4 vCPUs (AMD EPYC).", "phonopy, phonon density of states from given force constants (9 atoms): 2 s on 4 vCPUs (AMD EPYC).", "phonopy, phonon dispersion from given force constants (9 atoms): 1 s on 4 vCPUs (AMD EPYC).", "Together these used 2.2 vCPU-hours."]}}